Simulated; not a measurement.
{"formula": "CdInPSe", "space_group": "R3m", "property": "point defect", "of": {"defect": "Cd on In's site"}, "method": {"name": "HSE06 supercell at one k-point, with the atoms held where r²SCAN+rVV10 left them after a search in PBEsol, and corrected for its size", "program": "VASP 6.6.1, with our DFT code for the band gap and the permittivities, and pydefect 0.10.1 for the correction"}, "notes": ["Charges from +1 to −1 were calculated, in a supercell of 48 atoms whose images lie 11.2 Å apart. There, at one mean-value k-point, away from Γ, VASP relaxed ten defect structures with PBEsol, and then, with r²SCAN+rVV10, the best at each charge that the defect held. A relaxation stops, often at its first step in the second functional, once it is predicted to gain under 4 meV more in the first or 8 meV in the second, and that gain is counted. One that runs out of steps may have up to 50 meV left. The size correction (after Kumagai and Oba) uses a static permittivity of 11.3 to 11.4 by axis.", "Only the nearest neighbours are listed, so longer bonds may be left out.", "A shallow level's depth isn't the hybrid's own, since the model takes its mass and permittivity from the study in r²SCAN."], "caution": "Some of these results are doubtful; see the notes after them.", "structure": {"cell": {"a": 4.211, "c": 20.953}, "sites": [["Cd", "3a", 0, 0, 0], ["In", "3a", 0, 0, 0.4903], ["P", "3a", 0, 0, 0.1207], ["Se", "3a", 0, 0, 0.6165]], "relaxed_in": "r²SCAN+rVV10", "starting_structure": "a calculated one, made by putting other elements into a structure from the Materials Project or the Crystallography Open Database and relaxing it with the learned potential PET-OMat"}, "values": {"host_band_gap_eV": 1.36, "stable_charges": [0, -1], "transition_levels": [{"charges": "0/-1", "above_valence_band_eV": 0.05, "below_conduction_band_eV": 1.31, "kind": "shallow acceptor"}]}, "ground_state": {"method": "r²SCAN+rVV10", "program": "our DFT code", "energy_above_hull_meV_per_atom": 18, "magnetic_order": "none"}, "notes_on_the_results": {"notes": ["VASP then ran HSE06 on two of the defect's structures and on the perfect cell, with the atoms held. Those are the states that were stable in r²SCAN or might become so, and the hybrid hasn't tested any other charge. The valence-band top is the perfect cell's highest level, moved by r²SCAN's step from its k-point to the true top, and the gap of 1.4 eV is HSE06's by our DFT code.", "As the Fermi level rises through the gap, the defect's charge goes from 0 to −1. (0/−1) is shallow: no deeper state of its hole was found, and a hydrogen-like model with a calculated band mass of 0.44 free-electron masses binds it by roughly 0.046 eV. No positive state was found to be stable in the gap.", "Counting from the valence-band top, the study from r²SCAN+rVV10's energies, in the same gap, has (0/−1) shallow, about 0.046 eV from the valence-band top by a hydrogen-like model.", "At a charge of −1, it has 3 P at 2.54 Å and 1 Se at 2.69 Å, where In had 3 P at 2.55 Å and 1 Se at 2.64 Å.", "In HSE06 some of the charge is in a band at a charge of 0, so that state is left out.", "These further numbers aren't settled. A state at a charge of 0 isn't counted, since some of the charge is in a band. If it is counted, then by HSE06's own states, at 0 and −1, (0/−1) lies 0.21 eV above the valence-band top. The energy of so spread a hole depends on the cell. At its one k-point, the perfect crystal's highest filled level lies 0.13 eV below the valence-band top, and the hole gains up to 0.10 eV by exchange with itself.", "The remaining notes are on the crystal's structure and ground state.", "At its size, the gap in r²SCAN+rVV10 is typically 20 to 40% too narrow, by our tests, and can be under half the real one."], "on_the_method": {"known_error": "This sort of defect wasn't checked systematically, but donors' levels deeper than 0.1 eV were 0.3 eV from measured ones on average, and anion vacancies' 0.5 eV."}}, "run_times": {"this_property": ["Our DFT code, r²SCAN single point, 2 runs (4 atoms): 6 s (108 k-points) and 8 s (392 k-points) on 4 vCPUs (AMD EPYC).", "Our DFT code, r²SCAN single point with band energies, 5 runs (4 atoms): from 7 s (242 k-points, bands at 12 k-points) to 17 s (242 k-points, bands at 150 k-points) on 4 vCPUs (AMD EPYC), summing to 50 s.", "Our DFT code, HSE06 single point with band energies (4 atoms, 196 k-points, bands at 1 k-point): 36 s on 16 vCPUs (AMD EPYC).", "Our DFT code, r²SCAN DFPT Γ-point phonons, permittivity and Born charges with their ground state (4 atoms, 242 k-points, 1,323-point k-mesh for the density and further k-points of its own for the field's response): 41 s on 16 vCPUs (AMD EPYC).", "pydefect, finite-size charge corrections, 10 runs: 2 to 4 s each on 4 vCPUs, summing to 28 s.", "Its runs, timed or not, include those on the perfect crystal, and the semilocal search for the defect's structures."]}}